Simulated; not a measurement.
{"material": "amorphous Si₈₁B₁₉ oxynitride with 50% N", "nominal_atomic_percent": {"B": 7.53, "N": 30.19, "O": 30.19, "Si": 32.09}, "how_its_cells_were_made": "The learned potential PET-MAD-S 1.6 cooled 6 melts of about 99 atoms (starting temperature 4000 to 4400 K) at 110 to 120 K/ps, with its pressure corrected to DFT's, to 45% of their starting temperature, and then to 300 K in a few ps. VASP, in r²SCAN+rVV10 without spin, then relaxed each glass's atoms and volume at 0 K. Springs kept the hot anions from pairing. So fast a quench leaves more disorder than a real glass has, and the composition may really crystallise or unmix.", "caution": "Some of these results are doubtful; see the notes after them.", "cell": "Number 1 of 6. One cell's values scatter about the glass's.", "atoms_in_the_cell": {"B": 7, "N": 29, "O": 29, "Si": 31}, "structure": {"method": "A learned potential's quench, last relaxed in r²SCAN+rVV10 by our DFT code.", "cubic_cell_side_angstrom": 10.589, "positions_angstrom": {"B": [[4.55, 2.26, 3.53], [3.31, 0.74, 4.86], [2.17, 4.42, 7.3], [6.78, 2.86, 7.35], [10.29, 2.76, 10.19], [8.48, 3.7, 5.49], [3.51, 5.5, 5.38]], "N": [[1.68, 7.76, 4.66], [3.95, 6.39, 4.33], [3.24, 1.65, 3.81], [7.2, 3.58, 6.12], [1.91, 1.03, 1.53], [7.4, 1.65, 7.8], [9.74, 3.02, 5.93], [10.52, 7.7, 6.35], [3.54, 10.49, 5.8], [9.57, 2.66, 8.96], [2.29, 5.37, 6.12], [8.07, 0.07, 9.6], [8.51, 9.49, 6.93], [7.5, 6.68, 2.59], [7.72, 9.43, 4.21], [5.18, 4.56, 0.39], [6.13, 10.01, 6.89], [6.85, 7.43, 5.28], [3.88, 2.23, 10.35], [3.35, 3.79, 7.83], [5.71, 3.42, 8.14], [2.38, 5.52, 10.22], [8.74, 4.1, 4.07], [4.67, 6.26, 8.6], [10.12, 6.03, 9.73], [3.9, 7.43, 0.48], [0.93, 4.28, 8.0], [4.9, 5.09, 5.99], [8.64, 8.16, 0.43]], "O": [[5.25, 2.56, 4.67], [0.72, 2.74, 3.47], [7.58, 4.92, 9.57], [10.35, 9.72, 3.97], [4.3, 1.08, 8.06], [9.08, 1.39, 3.89], [8.29, 7.17, 8.12], [9.47, 7.34, 3.99], [1.02, 7.77, 0.48], [3.71, 8.66, 2.84], [4.07, 9.18, 8.36], [9.03, 4.86, 7.48], [6.36, 6.75, 0.01], [10.29, 8.59, 8.91], [2.19, 6.51, 2.32], [2.29, 7.47, 7.62], [7.14, 2.53, 10.44], [10.08, 1.69, 0.45], [5.02, 2.56, 2.28], [4.11, 10.19, 0.66], [8.43, 10.47, 1.91], [1.83, 0.42, 9.8], [6.12, 8.74, 1.55], [6.26, 4.81, 3.8], [7.73, 4.28, 1.54], [2.78, 3.54, 1.96], [4.58, 7.73, 6.43], [10.4, 9.88, 0.5], [0.54, 3.69, 0.02]], "Si": [[9.45, 8.23, 7.58], [8.71, 5.75, 8.78], [4.15, 3.33, 1.06], [4.24, 2.54, 8.67], [10.03, 3.58, 7.53], [8.1, 1.8, 9.36], [1.53, 7.02, 6.25], [10.2, 7.67, 10.28], [0.94, 4.96, 9.65], [3.88, 7.64, 7.9], [5.92, 3.94, 5.1], [4.46, 10.31, 7.2], [2.85, 7.4, 3.48], [6.88, 4.1, 0.18], [4.48, 8.77, 1.38], [4.75, 4.78, 7.72], [7.18, 9.13, 5.84], [0.03, 8.26, 4.68], [8.91, 10.43, 3.47], [2.05, 2.26, 2.68], [4.83, 6.18, 10.35], [7.88, 7.7, 3.9], [2.29, 6.77, 0.7], [5.3, 6.79, 5.36], [3.09, 0.77, 0.24], [8.75, 9.88, 0.42], [7.19, 7.54, 1.12], [7.5, 10.54, 7.88], [9.89, 2.76, 4.23], [7.67, 4.97, 2.98], [0.71, 0.59, 0.42]]}}, "density": {"method": "The volume that VASP's r²SCAN+rVV10 gave after the learned potential's quench.", "known_error": "It was 4% from the measured density (root mean square) in 45 oxide glasses and dense films.", "g_per_cm3": 2.54}, "thermal_conductivity": {"method": "Calculated by the harmonic theory of Allen and Feldman, in r²SCAN+rVV10 without spin, by our plane-wave PAW DFT code. That relaxed the cell's atoms again at its volume, to 0.003 eV/Å, and found its force constants by perturbation theory, at 500 eV and Γ. They were interpolated to 4×4×4 wavevectors, with the long-ranged forces of the Born charges. A mode's diffusivity sums its couplings to the others by the heat flux, and we gave that sum's delta function a Gaussian's standard deviation of 1.9 meV, which is four spacings of the lower half of the modes. The modes have Bose–Einstein statistics, and the structure is frozen at every temperature. Anharmonicity, the long free paths of sound waves, any electrons' heat and a film's interfaces are left out.", "known_error": "It usually reads low, and it failed its check on films. For about 55 bulk oxide glasses at room temperature, it gave a median 0.8 of the measured value, and 0.65 to 1.1 for eight in ten. About a quarter of those were measured as diffusivities, which we multiplied by our own heat capacities. For 19 oxide and nitride films the median was 0.8 too, but that range was 0.5 to 1.6, and it predicted the changes between one laboratory's films no better than assuming none. In–Zn and In–Ga–Zn oxides read 0.45 to 0.75, and no oxide of Hf or Zr could be checked. Other temperatures are nearly unchecked, and the cold values can be much lower still, as Si₃N₄'s was at 100 K.", "cautions": ["Some of these results are doubtful; see the notes after them."], "at_300_k_w_per_m_k": 1.09, "along_x_y_and_z_at_300_k_w_per_m_k": [1.11, 1.03, 1.14], "by_temperature_w_per_m_k": {"100 K": 0.435, "150 K": 0.672, "200 K": 0.852, "250 K": 0.988, "300 K": 1.09, "400 K": 1.24, "500 K": 1.33, "600 K": 1.38}, "notes_on_the_results": {"cautions": ["In this cell, halving or doubling the Gaussian changes the value at 100 K by 10%."]}}, "dielectric_response": {"method": "Perturbation theory in r²SCAN+rVV10 by our DFT code, on a shifted 2×2×2 mesh, with the ions' part from the harmonic modes at Γ. One soft mode can dominate that part in a cell.", "known_error": "These weren't themselves checked against measurements. In 356 oxide cells both constants were a median 2% above those of a method in VASP, whose static constant erred by about 25% against measured oxides. That one was 1.6 to 1.8 times too high for five of nine films with much La or Zr, and only 0.4 to 0.6 of the four highest measured constants, those of Nb₂O₅, SrTa₂O₆, LaLuO₃ and a bismuth borate.", "electronic_dielectric_constant": 2.96, "static_dielectric_constant": 5.45, "mean_born_charges_e": {"B": 1.94, "N": -2.12, "O": -1.81, "Si": 3.24}}, "notes_on_the_results": {"caution": ["In this cell, as last relaxed in r²SCAN+rVV10 by our DFT code, boron has only two neighbours within 2 Å at 1 of 7 sites. The learned potential's fast quench often leaves such atoms, which a real glass needn't have. In r²SCAN+rVV10, cells with them typically have a harmonic mode at 1,800 to 2,100 cm⁻¹, which cells without them lack."]}, "run_times": ["r²SCAN+rVV10 relaxation, perturbation theory with a field and Allen–Feldman sums in our DFT code (96 atoms): 350 s on 16 vCPUs (AMD EPYC)."]}